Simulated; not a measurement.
{"formula": "Ca3Au4Zn2Sn2", "space_group": "P-3m1", "property": "Bader charges", "method": {"name": "r²SCAN, with Bader's analysis of the density", "program": "our DFT code", "known_error": "In our tests on over 100 crystals, our DFT code's and VASP's mean charges of an element differed by 0.01 e in the median, and by about 0.3 e at most, in perchlorates, where our DFT code's match a calculation with all the electrons."}, "notes": ["Sites are numbered by element in the order of the structure's list, and are given only where an element's atoms differ by 0.05 e or more.", "A Bader charge is not an oxidation state: in a salt it's usually smaller, and in an alloy it also counts how the atoms share the space.", "Our own script averages the atoms' charges, and gives any maximum of the density on a bond between two like atoms of a non-metal or metalloid to those atoms.", "Electrons between the atoms, as in an electride, count as an atom's unless the density has a maximum there.", "The values leave out spin–orbit coupling."], "structure": {"cell": {"a": 4.599, "c": 13.956}, "sites": [["Ca", "1a", 0, 0, 0], ["Ca", "2c", 0, 0, 0.2626], ["Au", "2d", "1/3", "2/3", 0.1281], ["Au", "2d", "1/3", "2/3", 0.6211], ["Zn", "2d", "1/3", "2/3", 0.8631], ["Sn", "2d", "1/3", "2/3", 0.4168]], "relaxed_in": "r²SCAN", "starting_structure": "a calculated one from the Alexandria database"}, "values": {"mean_charges_e": {"Ca": 1.43, "Au": -1.27, "Zn": -0.04, "Sn": 0.44}, "charges_of_unlike_sites_e": {"Au1": -1.31, "Au2": -1.24}, "mean_basin_volumes_Å3": {"Ca": 14.0, "Au": 31.2, "Zn": 19.6, "Sn": 24.9}}, "ground_state": {"method": "r²SCAN", "program": "our DFT code", "energy_above_hull_meV_per_atom": 125, "magnetic_order": "none"}, "run_times": {"this_property": ["Our DFT code, r²SCAN single point with Bader charges (11 atoms, 450 k-points): 94 s on 4 vCPUs (Intel Xeon)."]}}